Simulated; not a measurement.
{"formula": "PdCrO2", "space_group": "R-3m", "property": "the elastic constants, and the bulk, shear and Young's moduli", "method": {"name": "small strains, starting from the crystal as relaxed in LAK", "program": "VASP 6.6.1", "run_in": "LAK", "as_run": ["VASP strained the relaxed crystal, in LAK."], "by_quantity": ["bulk modulus: LAK, Hill's mean"], "in_general": "The cell is strained slightly along each independent direction, its atoms are relaxed, and the elastic constants are read from the stresses, in the ground state's own method and magnetic order. The moduli are Hill's means for a dense polycrystal at 0 K. They say how a perfect crystal gives at first, and nothing of when it yields or breaks. Our DFT code, VASP or ABINIT gives the forces and stresses, and our own scripts fit the constants to them. Outside our DFT code they also relax the atoms, and they correct VASP's stress for its cutoff.", "caveats": ["The ground state's runs didn't search the filling of the open d or f shell, so a state of lower energy, perhaps with a gap, may have been missed."]}, "notes": ["VASP strained the relaxed crystal, in LAK."], "values": {"bulk_modulus_in_GPa": 176, "shear_modulus_in_GPa": 73, "Young's_modulus_in_GPa": 191}, "structure": {"cell": {"a": 2.986, "c": 18.321}, "sites": [["Pd", "3a", 0, 0, 0], ["Cr", "3b", 0, 0, 0.5], ["O", "6c", 0, 0, 0.1118]], "relaxed_in": "LAK", "starting_structure": "a calculated one from the Materials Project"}, "notes_on_the_results": {"notes": ["Elastic constants in GPa (atoms relaxed under strains of about 2%, x along a and y in the plane of a and b, averaged over magnetic domains): C₁₁ = 258, C₁₂ = 96.0, C₁₃ = 112, C₃₃ = 494, C₄₄ = 44.8, C₁₄ = −3.1.", "A polycrystal, by Hill's mean: bulk modulus 176 GPa, shear modulus 72.6 GPa, Young's modulus 191 GPa, Poisson's ratio 0.32."]}, "run_times": {"this_calculation": ["The learned potential PET-OMat, finite-difference Hessian to precondition DFT's relaxation, 9 runs (16 atoms): 13 to 16 s each on 4 vCPUs (AMD EPYC), summing to 2.2 min.", "VASP, LAK relaxation in a fixed cell for the elastic constants, 9 runs (16 atoms, 990 k-points, spin-polarised): from 67 min (2 steps) to 5.1 h (3 steps) on 32 vCPUs, summing to 25 h.", "Together these used 802 vCPU-hours."]}}